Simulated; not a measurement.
{"formula": "CuUF6", "space_group": "P-1", "property": "effective masses", "method": {"name": "r²SCAN+U without spin–orbit coupling or phonons, as the bare bands' conductivity masses, averaged over each edge's carriers at 300 K", "program": "The DFT code and BoltzTraP2 26.3.1"}, "notes": ["A carrier's mass is the harmonic mean over directions.", "The distance to the next band is the least at one k-point, among the states within 0.1 eV of the edge.", "A density-of-states mass is that of one band with both spins which would hold as many carriers.", "The moments are held in their order, which a real crystal may have lost at 300 K. Another order, even of nearly the same energy, can halve or double a heavy mass.", "Values are capped at 50 mₑ. A heavier mass is only rough, and the interpolation's noise can make it far too light.", "These masses can depend strongly on the U, and with the same U two codes differed by a quarter in one of our tests. Real carriers in such a crystal may hop as small polarons, which are left out.", "In reality an actinide's 5f bands are much changed by spin–orbit coupling and by correlation, which are left out, so the figures for any edge that is made of them are only a rough guide.", "Coordinates of k are in the reciprocal axes of the conventional cell.", "The remaining notes are on the crystal's structure and ground state.", "The ground state's moments on uranium are the spins alone, without the orbital moments that spin–orbit coupling brings. The real moments on uranium, and their order, may be quite different, or they may vanish.", "r²SCAN+U can choose the wrong magnetic order, or give one to a crystal that really has none."], "caution": "Some of these results are doubtful; see the notes after them.", "values": {"electron_mass_mₑ": 1.8, "electron_masses_by_direction_mₑ": {"at 8° from a": 0.74, "at 8° from [111]": 3.7, "at 10° from [01−1]": "over 50"}, "electron_density_of_states_mass_mₑ": 3.4, "effective_density_of_conduction_states_at_300_K_per_cm3": 1.6e+20, "conduction_bottom_at": "zone-boundary point k = (0, 0.5, −0.5)", "distance_to_the_next_conduction_band_of_its_spin_eV": 1.57, "distance_to_the_conduction_bottom_of_the_other_spin_eV": 2.26, "hole_mass_mₑ": 4.6, "hole_masses_by_direction_mₑ": {"at 6° from the normal to the bc plane": 2.8, "at 4° from [011]": 4.6, "at 12° from [01−1]": 13}, "hole_density_of_states_mass_mₑ": 6.7, "effective_density_of_valence_states_at_300_K_per_cm3": 4.3e+20, "valence_top_at": "near k = (0.1, −0.5, 0)", "distance_to_the_next_valence_band_of_its_spin_eV": 0.48, "distance_to_the_valence_top_of_the_other_spin_eV": 1.67}, "structure": {"cell": {"a": 5.252, "b": 5.17, "c": 6.081, "alpha": 92.67, "beta": 118.33, "gamma": 117.42}, "sites": [["Cu", "1a", 0, 0, 0], ["U", "1g", 0, 0.5, 0.5], ["F", "2i", 0.1311, 0.3686, 0.2359], ["F", "2i", 0.1478, 0.2483, 0.7404], ["F", "2i", 0.5397, 0.9084, 0.7653]], "relaxed_in": "r²SCAN+U (U = 1 eV on uranium)", "starting_structure": "a calculated one, made by putting other elements into a structure from the Materials Project or the Crystallography Open Database and relaxing it with the learned potential PET-OMat"}, "ground_state": {"method": "r²SCAN+U", "program": "dft", "energy_above_hull_meV_per_atom": 61, "magnetic_order": "ferrimagnetic"}, "notes_on_the_results": {"notes": ["Electrons, whose edge lies at the zone-boundary point k = (0, 0.5, −0.5): 0.74 mₑ at 8° from a, 3.72 at 8° from [111] and 580 at 10° from [01−1], with a harmonic mean of 1.85. Their density-of-states mass, that of one band with both spins which would hold as many carriers as all their valleys do, is 3.43 mₑ. At the edge's own wavevector, the next band of its spin lies 1.67 eV higher. Among the states within 0.1 eV of the edge, that vertical distance falls to about 1.57 eV. The other spin's edge lies about 2.26 eV higher.", "HSE06 puts the valence top at zone-boundary point k = (0, 0.5, −0.5), so the holes' masses may differ from these.", "The gap of these bands, 0.28 eV, is well under HSE06's, 2.07, so their edges may be other states than the real ones, or have other shapes.", "The remaining notes are on the crystal's structure and ground state.", "The crystal's relaxation moved far from the starting structure.", "The crystal has moments on Cu, which has no U, and in our tests on such compounds so narrow a gap in r²SCAN+U was typically a seventh of HSE06's."], "on_the_method": {"known_error": "We have no test on magnets or on bands as narrow as its holes', whose masses depend strongly on the functional and the U, and whose real carriers often hop as small polarons."}}, "run_times": {"this_property": ["r²SCAN+U single point with band energies, 5 runs (8 atoms, 336 k-points, spin-polarised): from 43 s (bands at 226 k-points) to 68 s (bands at 320 k-points) on 16 vCPUs, summing to 4.5 min.", "BoltzTraP2, band interpolation and Boltzmann transport (8 atoms, 2 bands, 769 irreducible k-points): 16 s on 4 vCPUs (AMD EPYC).", "Together these used 74 vCPU-minutes."]}}